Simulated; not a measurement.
{"formula": "Na2Mg(SO3)2·2H2O", "space_group": "P-1", "property": "Bader charges", "method": {"name": "r²SCAN+rVV10, with Bader's analysis of the density", "program": "our DFT code", "known_error": "In our tests on over 100 crystals, our DFT code's and VASP's mean charges of an element differed by 0.01 e in the median, and by about 0.3 e at most, in perchlorates, where our DFT code's match a calculation with all the electrons."}, "notes": ["Sites are numbered by element in the order of the structure's list, and are given only where an element's atoms differ by 0.05 e or more.", "A Bader charge is not an oxidation state: in a salt it's usually smaller, and in an alloy it also counts how the atoms share the space.", "Our own script averages the atoms' charges, and gives any maximum of the density on a bond between two like atoms of a non-metal or metalloid to those atoms.", "The remaining notes are on the crystal's structure and ground state.", "The gap in r²SCAN+rVV10 is typically 20 to 30% too narrow, by our tests."], "values": {"mean_charges_e": {"Na": 0.89, "Mg": 1.78, "H": 0.64, "S": 2.6, "O": -1.42}, "charges_of_unlike_sites_e": {"O1": -1.35, "O2": -1.46, "O3": -1.45, "O4": -1.41}, "mean_basin_volumes_Å3": {"Na": 8.8, "Mg": 4.6, "H": 1.5, "S": 14.3, "O": 16.2}}, "structure": {"cell": {"a": 5.164, "b": 5.786, "c": 7.448, "alpha": 103.07, "beta": 109.42, "gamma": 106.35}, "sites": [["Na", "2i", 0.1571, 0.4933, 0.8228], ["Mg", "1a", 0, 0, 0], ["H", "2i", 0.2295, 0.2624, 0.3961], ["H", "2i", 0.3562, 0.4585, 0.2999], ["S", "2i", 0.424, 0.0962, 0.7572], ["O", "2i", 0.1792, 0.307, 0.2719], ["O", "2i", 0.2333, 0.7986, 0.14], ["O", "2i", 0.3434, 0.185, 0.9359], ["O", "2i", 0.3553, 0.2723, 0.6376]], "relaxed_in": "r²SCAN+rVV10", "starting_structure": "a calculated one from the Materials Project"}, "ground_state": {"method": "r²SCAN+rVV10", "program": "our DFT code", "energy_above_hull_meV_per_atom": 55, "magnetic_order": "none"}, "run_times": {"this_property": ["Our DFT code, r²SCAN+rVV10 single point with Bader charges (17 atoms, 210 k-points): 12 s on 16 vCPUs (AMD EPYC)."]}}